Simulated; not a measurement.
{"formula": "CaMg(CO3)2", "space_group": "R-3", "property": "the electronic and static permittivities, Born charges and optical vibrations at Γ", "method": {"name": "the dielectric response, starting from the crystal as relaxed in HSE06", "program": "our DFT code", "run_in": "HSE06", "as_run": ["Our DFT code calculated the response to a field and the vibrations at Γ by perturbation theory in HSE06, for the relaxed crystal. The force constants come from a coarser k-mesh than usual, and are corrected by the change that r²SCAN shows between the two."], "by_quantity": ["birefringence: HSE06, of the electrons alone, at long wavelengths; in size", "refractive index: HSE06, of the electrons alone, at long wavelengths"], "in_general": "Perturbation theory gives the electronic permittivity and, except in most magnets, the Born charges. Where it can't take the ground state's functional, another stands in. Harmonic vibrations give the ions' part. Against measurements, r²SCAN's electronic permittivity was typically 5% off (HSE06's 2%), at worst 31% high or 66% low, and the top frequency 3%. Across 120 crystals, r²SCAN's static permittivity was typically 4% off below 20, and 21% above. Our DFT code gives the electrons' response and force constants. A repeat uses VASP. Our own scripts take slopes where runs give only forces or Berry phases, impose symmetry and sum rules, find the modes, and apply Gonze and Lee's formulas."}, "notes": ["Our DFT code calculated the response to a field and the vibrations at Γ by perturbation theory in HSE06, for the relaxed crystal. The force constants come from a coarser k-mesh than usual, and are corrected by the change that r²SCAN shows between the two."], "values": {"electronic_permittivity": 2.57, "static_permittivity": 7.4, "refractive_index": 1.604, "birefringence": 0.163, "lowest_optical_vibration_at_Γ_in_cm⁻¹": 159, "highest_vibration_at_Γ_without_the_longitudinal_shift_in_cm⁻¹": 1492, "highest_vibration_at_Γ_with_the_longitudinal_shift_in_cm⁻¹": 1627}, "structure": {"cell": {"a": 4.809, "c": 16.091}, "sites": [["Ca", "3a", 0, 0, 0], ["Mg", "3b", 0, 0, 0.5], ["C", "6c", 0, 0, 0.2426], ["O", "18f", 0.034, 0.2813, 0.2436]], "relaxed_in": "HSE06", "starting_structure": "a measured one from the Crystallography Open Database"}, "notes_on_the_results": {"notes": ["Electronic permittivity ε∞, with the ions held: 2.75 in the plane of a and b and 2.23 along c, with a mean of 2.57. Well below the gap and above the vibrations, the mean gives a refractive index of 1.604, and the birefringence is 0.163, with the lower index for a field along c.", "Born charges in e, as means over directions: Ca +2.43, Mg +2.26, C +2.25 (principal values +0.46, +3.15 and +3.15), O −1.53 (principal values −2.48, −1.28 and −0.84).", "Static permittivity, with the ions free and the cell held: 7.95 in the plane of a and b and 6.38 along c, with a mean of 7.43. Of the 4.86 that the ions add to the mean, 1.35 comes from the vibration at 159 cm⁻¹ (kinetic energy 57% O and 39% Ca), 1.33 from that at 339 cm⁻¹ (64% Mg and 31% O) and 0.89 from that at 160 cm⁻¹ (67% O and 28% Ca). The polar vibrations' mean frequency, weighted by what each adds and taken over inverse squares, is 210 cm⁻¹.", "Optical vibrations at Γ, without the longitudinal shift, run from 159 to 1492 cm⁻¹, and number 27. The lowest one's kinetic energy is 57% O and 39% Ca, and the highest one's 74% C and 26% O. With the field that a long polar wave brings, the highest frequency in any direction is 1627 cm⁻¹."]}, "run_times": {"this_calculation": ["Our DFT code, HSE06 DFPT Γ-point phonons with their ground state (10 atoms, 81 k-points): 8.1 min on 16 vCPUs (Intel Xeon).", "Our DFT code, r²SCAN DFPT Γ-point phonons with their ground state, 2 runs (10 atoms): 40 s (98 k-points) and 90 s (81 k-points) on 16 vCPUs (Intel Xeon).", "Our DFT code, HSE06 single point (10 atoms, 25 k-points): 21 s on 16 vCPUs (Intel Xeon).", "Our DFT code, HSE06 DFPT permittivity and Born charges with their ground state (10 atoms, 25 k-points, 72-point k-mesh for the field's response in a reduced basis, 3×3×3 k-mesh for the exact exchange in that response): 8.1 min on 32 vCPUs (Intel Xeon).", "Together these used 7.2 vCPU-hours."]}}